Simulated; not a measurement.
{"formula": "BaAu2SnSb", "space_group": "I-4m2", "property": "orbital make-up of the electronic states", "method": {"name": "r²SCAN+rVV10, with Löwdin's projections of the states", "program": "our DFT code", "known_error": "In our tests on 61 crystals, our DFT code and VASP agreed within 0.05 eV on a centre and 1 point on a share nine times in ten, but another choice of orbitals often changes a share by 10 to 60% of itself, and typically moves a centre by 0.1 eV, or by 0.3 for an early metal's d and 0.7 for a metal's p."}, "notes": ["Our DFT code projects the states on free atoms' orbitals, made orthogonal by Löwdin's method, and our own script averages over energy, so counts and shares are approximate.", "A shell's centre is the mean energy of the middle 80% of its filled states, over all its element's atoms, and its marks are the means around their 10% and 90% points. Its count includes its share of the bonds, so a formally empty shell has one too.", "Energies are from the Fermi level, and states are counted down to −12 eV, or −17 for Ba 5p, Sn 5s, Sn 5p, Sb 5s and Sb 5p. A shell may have gaps between its marks, so its centre is a mean and needn't be a level. Weight in a distant band can pull a mark far out, and the centre too.", "Densities of states are of both spins, and are converged to about 5%, except beside narrow peaks and in dips. Those at the Fermi level are averaged over about 0.1 eV, so beside a steep edge they take in its tail.", "The rest of the states lies in shells that aren't named, such as most elements' outer s, or in no orbital, as between the atoms. Most metals' empty p shells aren't projected on, so their neighbours' counts and shares take in part of that weight.", "The empty d shell of Ba is projected on for the shares, and not for the counts.", "The d shell of Ba is wide enough to take in part of the neighbours' states, so its weight at the Fermi level can be too high.", "These states are calculated without spin–orbit coupling, which would split Au 5d, Ba 5p, Sb 5p and Sn 5p."], "structure": {"cell": {"a": 4.759, "c": 11.637}, "sites": [["Ba", "2a", 0, 0, 0], ["Au", "4e", 0, 0, 0.3827], ["Sn", "2c", 0, 0.5, 0.25], ["Sb", "2d", 0, 0.5, 0.75]], "relaxed_in": "r²SCAN+rVV10", "starting_structure": "a calculated one from the Alexandria database"}, "values": {"filled_shells": {"Ba 5p": {"electrons_per_atom": 6.0, "centre_eV": -13.73, "lower_mark_eV": -13.9, "upper_mark_eV": -13.3}, "Au 5d": {"electrons_per_atom": 9.7, "centre_eV": -4.76, "lower_mark_eV": -5.8, "upper_mark_eV": -3.1}, "Sn 5s": {"electrons_per_atom": 1.7, "centre_eV": -6.97, "lower_mark_eV": -9.7, "upper_mark_eV": -1.8}, "Sn 5p": {"electrons_per_atom": 2.9, "centre_eV": -3.19, "lower_mark_eV": -7.8, "upper_mark_eV": -0.5}, "Sb 5s": {"electrons_per_atom": 1.8, "centre_eV": -9.36, "lower_mark_eV": -11.1, "upper_mark_eV": -2.8}, "Sb 5p": {"electrons_per_atom": 3.7, "centre_eV": -3.31, "lower_mark_eV": -6.9, "upper_mark_eV": -0.7}}, "states_at_the_fermi_level_per_eV_per_atom": 0.34, "mean_states_per_eV_per_atom_in_ranges_from_the_fermi_level": {"−1.5 to 0 eV": 0.49, "−0.3 to 0 eV": 0.32, "0 to 0.3 eV": 0.36, "0 to 1.5 eV": 0.33}, "shares_at_the_fermi_level_percent": {"Sn 5p": 29, "Ba 5d": 22, "Sb 5p": 17, "Au 5d": 11, "Sn 5s": 2, "Sb 5s": 2, "the rest": 16}, "states_at_the_fermi_level_per_eV_per_atom_of_its_element": {"Ba 5d": 0.38, "Au 5d": 0.092, "Sn 5s": 0.038, "Sn 5p": 0.5, "Sb 5s": 0.037, "Sb 5p": 0.29}}, "ground_state": {"method": "r²SCAN+rVV10", "program": "our DFT code", "energy_above_hull_meV_per_atom": 94, "magnetic_order": "none"}, "notes_on_the_results": {"notes": ["Within 1.5 eV of the Fermi level the density of states, per eV and atom and averaged over about 0.1 eV, is highest (0.65) at −1.30 eV. Within 1.5 eV of the Fermi level it is lowest (0.24) at +1.35 eV."]}, "run_times": {"this_property": ["Our DFT code, r²SCAN+rVV10 single point with density of states, 2 runs (5 atoms, 8×8×8 k-mesh, 15×15×15 k-mesh for the density of states): 17 to 34 s each on 16 vCPUs.", "Of these, the runs added for the analysis of the shells (methods run: r²SCAN+rVV10) used 9.1 vCPU-minutes.", "Of these, the runs added for the analysis of the Fermi level (methods run: r²SCAN+rVV10) used 4.5 vCPU-minutes.", "A calculation may also rest on runs that weren't added for it."]}}